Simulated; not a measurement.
{"formula": "La3Ir2O", "space_group": "C2/c", "property": "Bader charges", "method": {"name": "r²SCAN, with Bader's analysis of the density", "program": "our DFT code", "known_error": "In our tests on over 100 crystals, our DFT code's and VASP's mean charges of an element differed by 0.01 e in the median, and by about 0.3 e at most, in perchlorates, where our DFT code's match a calculation with all the electrons."}, "notes": ["Sites are numbered by element in the order of the structure's list, and are given only where an element's atoms differ by 0.05 e or more.", "A Bader charge is not an oxidation state: in a salt it's usually smaller, and in an alloy it also counts how the atoms share the space.", "Our own script averages the atoms' charges, and gives any maximum of the density on a bond between two like atoms of a non-metal or metalloid to those atoms.", "Electrons between the atoms, as in an electride, count as an atom's unless the density has a maximum there.", "The values leave out spin–orbit coupling."], "structure": {"cell": {"a": 11.905, "b": 6.365, "c": 7.71, "beta": 102.29}, "sites": [["La", "4e", 0, 0.0783, 0.25], ["La", "8f", 0.1552, 0.4085, 0.6495], ["Ir", "8f", 0.18, 0.0986, 0.0313], ["O", "4e", 0, 0.4447, 0.25]], "relaxed_in": "r²SCAN", "starting_structure": "a calculated one from the Alexandria database"}, "values": {"mean_charges_e": {"La": 1.54, "Ir": -1.62, "O": -1.39}, "charges_of_unlike_sites_e": {"La1": 1.44, "La2": 1.59}, "mean_basin_volumes_Å3": {"La": 22.2, "Ir": 30.2, "O": 15.7}}, "ground_state": {"method": "r²SCAN", "program": "our DFT code", "energy_above_hull_meV_per_atom": 104, "magnetic_order": "none"}, "run_times": {"this_property": ["Our DFT code, r²SCAN single point with Bader charges (12 atoms, 384 k-points): 50 s on 16 vCPUs (Intel Xeon)."]}}